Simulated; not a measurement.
{"material": "amorphous W₅₇Ti₃₅Zn₈", "nominal_atomic_percent": {"Ti": 35.0, "W": 57.0, "Zn": 8.0}, "how_its_cells_were_made": "The learned potential PET-MAD-S 1.6 cooled 6 melts of about 100 atoms (starting temperature 2600 to 3100 K) at 21 to 200 K/ps, with its pressure corrected to DFT's, to 45% of their starting temperature, and then to 300 K in a few ps. VASP, in r²SCAN at one k-point, without spin, then relaxed each glass's atoms and volume at 0 K. So fast a quench leaves more disorder than a real glass has, and the composition may really crystallise or unmix.", "cell": "Number 4 of 5. One cell's values scatter about the glass's.", "atoms_in_the_cell": {"Ti": 35, "W": 57, "Zn": 8}, "structure": {"method": "A learned potential's quench, relaxed in r²SCAN by VASP.", "cubic_cell_side_angstrom": 11.807, "positions_angstrom": {"Ti": [[4.72, 9.9, 10.06], [7.68, 8.94, 2.28], [0.76, 5.16, 6.8], [9.01, 2.01, 2.35], [11.47, 2.87, 4.55], [2.65, 0.09, 7.63], [11.33, 8.46, 10.36], [1.46, 10.96, 10.34], [3.07, 5.77, 11.42], [4.75, 3.63, 10.59], [7.56, 8.66, 11.04], [7.46, 7.0, 8.77], [9.33, 10.52, 0.61], [5.71, 7.13, 3.28], [8.63, 0.14, 7.84], [4.31, 2.06, 5.71], [11.66, 8.13, 6.88], [4.73, 0.67, 11.15], [11.44, 4.09, 9.2], [6.9, 2.12, 9.79], [5.7, 7.03, 6.3], [5.04, 9.78, 2.52], [2.07, 4.84, 2.16], [9.21, 10.22, 5.92], [4.98, 5.13, 1.31], [9.28, 1.08, 5.0], [6.48, 11.01, 0.59], [10.14, 3.35, 11.47], [3.59, 4.93, 7.06], [7.37, 2.55, 6.9], [0.09, 5.65, 11.51], [4.33, 0.72, 2.61], [3.08, 10.02, 0.79], [11.33, 5.81, 2.94], [4.42, 7.29, 8.98]], "W": [[8.79, 3.79, 4.47], [10.09, 3.56, 6.88], [1.45, 6.62, 8.97], [0.21, 10.28, 0.82], [9.79, 10.51, 3.13], [3.83, 8.57, 4.52], [6.13, 2.09, 1.3], [2.14, 9.19, 8.51], [11.18, 1.25, 7.16], [6.13, 5.93, 10.78], [8.64, 7.78, 6.43], [7.46, 11.19, 10.0], [10.2, 8.21, 4.23], [11.61, 11.22, 5.22], [10.29, 6.32, 8.35], [1.79, 2.17, 2.81], [6.94, 9.52, 7.84], [1.26, 3.13, 11.55], [6.65, 9.19, 4.89], [1.24, 6.86, 4.54], [6.01, 4.82, 8.27], [10.49, 5.91, 5.47], [6.7, 11.72, 6.01], [7.52, 4.01, 0.19], [8.07, 5.3, 6.63], [11.68, 10.64, 7.94], [4.38, 11.28, 4.97], [4.5, 9.63, 7.04], [10.04, 7.83, 1.45], [6.6, 1.97, 4.16], [10.31, 11.07, 10.14], [9.4, 9.1, 8.64], [2.3, 4.18, 9.4], [2.77, 7.38, 6.68], [0.4, 1.61, 9.59], [2.33, 11.01, 3.14], [8.22, 6.5, 3.9], [11.22, 0.97, 0.23], [1.73, 2.63, 7.29], [8.48, 4.35, 9.17], [1.92, 9.83, 5.83], [0.85, 7.57, 1.26], [9.38, 4.97, 1.69], [3.79, 5.75, 4.42], [0.64, 9.15, 3.34], [11.63, 0.49, 2.79], [1.88, 1.01, 5.14], [2.25, 8.22, 10.94], [3.27, 7.36, 2.12], [5.49, 0.15, 8.32], [5.92, 4.42, 5.31], [9.22, 6.19, 11.0], [5.1, 7.98, 0.34], [4.68, 2.64, 8.14], [6.91, 4.34, 2.81], [7.23, 11.41, 3.3], [9.52, 1.85, 9.44]], "Zn": [[7.37, 6.62, 1.21], [11.42, 3.27, 1.89], [2.91, 1.62, 9.79], [2.09, 0.63, 0.68], [8.4, 1.17, 11.8], [3.59, 2.79, 0.92], [4.33, 3.34, 3.28], [2.15, 3.79, 4.86]]}}, "density": {"method": "The volume that VASP's r²SCAN gave after the learned potential's quench.", "known_error": "Against 31 measured amorphous metals it was 3% high on average, and its root-mean-square error in a change was 9%.", "g_per_cm3": 12.8}, "resistivity": {"method": "Calculated by the Kubo–Greenwood formula, in r²SCAN without spin, by our plane-wave PAW DFT code, at 500 eV on a shifted 3×3×3 mesh. The formula's delta function is broadened to a half-width of 0.1 eV at 1/e of its height. The conductivity is averaged over the axes. The structure is VASP's relaxed one, with no thermal motion, so the temperature enters only by the Fermi function. Spin–orbit coupling, localisation beyond the cell, and a real sample's impurities, voids and surfaces are left out.", "known_error": "It narrowly missed our bar on 93 measured amorphous metals with under 40% of Mn, Fe and Co. It was about 10% low on average, and the root-mean-square error of the logarithm was 26% (32% among films), against 53% for one constant. By a split made afterwards, the 71 that are based on transition metals give 21% against 28%, with 83% of clearly different pairs in the right order, where our bar is 85%. All ten that measure over 300 µΩ cm came out at 0.4 to 0.7 of that. Only one of the 93 held nitrogen, and none was a boride or phosphide of an early transition metal.", "cautions": ["Some of these results are doubtful; see the notes after them."], "at_300_k_microohm_cm": 154.0, "at_other_broadenings_microohm_cm": {"0.05 eV": 163.0, "0.2 eV": 149.0, "0.4 eV": 146.0}, "notes_on_the_results": {"cautions": ["In this cell, Bragg reflections are stronger than in most of our glasses, and such partial order can lower the resistivity.", "In this cell, the program found no broadening at which the conductivity is level at 300 K.", "Among the checked alloys that were calculated at 100 to 200 µΩ cm, one constant did as well as this method (22%), so a small difference from another such alloy may not be real."]}}, "density_of_states": {"method": "Our sums over the same levels, in r²SCAN without spin, by our plane-wave PAW DFT code, each broadened by exp(−x²/s²) with s = 0.15 eV, and counting both spins.", "known_error": "It wasn't checked against measurements. A measured Sommerfeld coefficient is larger than the bare one, by the electrons' coupling to vibrations and spins.", "at_the_fermi_level_per_ev_and_atom": 0.84}, "run_times": ["r²SCAN ground state and Kubo–Greenwood sums in our DFT code (100 atoms): 352 s on 16 vCPUs (AMD EPYC)."]}